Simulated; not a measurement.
{"formula": "LaS2", "space_group": "Pnma", "property": "point defect", "of": {"defect": "Se on S's site", "site": ["S", "4c", 0.0995, 0.25, 0.6591]}, "method": {"name": "HSE06 supercell at one k-point, with the atoms held where r²SCAN left them after a search in PBEsol, and corrected for its size", "program": "VASP 6.6.1, with our DFT code for the band gap and the permittivities, and pydefect 0.10.1 for the correction"}, "notes": ["An electron that might trap itself beside it wasn't sought. Only the nearest neighbours are listed, so longer bonds may be left out."], "caution": "Some of these results are doubtful; see the notes after them.", "values": {"host_band_gap_eV": 1.3, "stable_charges": [0], "transition_levels": []}, "structure": {"cell": {"a": 8.185, "b": 16.42, "c": 4.165}, "sites": [["La", "8d", 0.1301, 0.1116, 0.2161], ["S", "4c", 0.0995, 0.25, 0.6591], ["S", "4c", 0.3939, 0.25, 0.1432], ["S", "8d", 0.1255, 0.5672, 0.2378]], "relaxed_in": "r²SCAN", "starting_structure": "a calculated one from the Materials Project"}, "ground_state": {"method": "r²SCAN", "program": "our DFT code", "energy_above_hull_meV_per_atom": 0, "magnetic_order": "none"}, "notes_on_the_results": {"notes": ["Charges from +2 to −2 were calculated, in a supercell of 96 atoms whose images lie 11.7 Å apart. There, at one mean-value k-point, away from Γ, VASP relaxed 16 defect structures with PBEsol, and then, with r²SCAN, the best at each charge that the defect held. A relaxation stops, often at its first step in the second functional, once it is predicted to gain under 4 meV more in the first or 8 meV in the second, and that gain is counted. One that runs out of steps may have up to 50 meV left. The size correction (after Kumagai and Oba) uses a static permittivity of 16.3 to 19.6 by axis. Of three sites it is on the one that is lowest at a charge of 0, by 0.01 and 0.15 eV in PBEsol. Its other charges were started only there, and on another site its levels may differ.", "VASP then ran HSE06 on two of the defect's structures and on the perfect cell, with the atoms held. Those are the states that were stable in r²SCAN or might become so, and the hybrid hasn't tested any other charge. The valence-band top is the perfect cell's highest level, moved by r²SCAN's step from its k-point to the true top, and the gap of 1.3 eV is HSE06's by our DFT code.", "The defect is neutral at every Fermi level, with no level found in the gap. No positive state was found to be stable in the gap (though the crossing (+1/0) lies only 0.23 eV inside the valence band). No negative state was found to be stable in the gap.", "Counting from the valence-band top, the study from r²SCAN's energies, in the same gap, has no level in the gap.", "At a charge of 0, it has 1 S at 2.30 Å, where S had 1 S at 2.10 Å.", "Much of the conduction-band bottom lies on La, whose 4f levels r²SCAN misplaces, so the defect's levels are less sure than usual.", "The remaining notes are on the crystal's structure and ground state.", "The crystal's relaxation began in space group Pna2_1 with 24 atoms in the primitive cell, and ended within 0.03 Å of the higher symmetry of space group Pnma.", "At its size, the gap in r²SCAN is typically 20 to 40% too narrow, by our tests, and can be under half the real one."], "on_the_method": {"known_error": "This sort of defect wasn't checked systematically, but donors' levels deeper than 0.1 eV were 0.3 eV from measured ones on average, and anion vacancies' 0.5 eV."}}, "run_times": {"this_property": ["Our DFT code, r²SCAN single point (24 atoms, 16 k-points): 20 s on 4 vCPUs (AMD EPYC).", "Our DFT code, HSE06 single point with band energies (24 atoms, 30 k-points, bands at 1 k-point): 3.4 min on 32 vCPUs (AMD EPYC).", "Our DFT code, r²SCAN single point with band energies (24 atoms, 32 k-points, bands at 4 k-points): 36 s on 4 vCPUs (AMD EPYC).", "Our DFT code, r²SCAN DFPT Γ-point phonons, permittivity and Born charges with their ground state (24 atoms, 40 k-points, further k-points of its own for the field's response): 2.6 min on 16 vCPUs (AMD EPYC).", "pydefect, finite-size charge corrections, 29 runs: 2 to 9 s each on 4 vCPUs, summing to 2.0 min.", "Its runs, timed or not, include those on the perfect crystal, and the semilocal search for the defect's structures."]}}